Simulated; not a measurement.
{"formula": "SrCaCoF6", "space_group": "P-31c", "property": "Bader charges", "method": {"name": "r²SCAN+U (U = 2.3 eV on Co), with Bader's analysis of the density", "program": "our DFT code", "known_error": "In our tests on over 100 crystals, our DFT code's and VASP's mean charges of an element differed by 0.01 e in the median, and by about 0.3 e at most, in perchlorates, where our DFT code's match a calculation with all the electrons."}, "notes": ["A Bader charge is not an oxidation state: in a salt it's usually smaller, and in an alloy it also counts how the atoms share the space.", "Our own script averages the atoms' charges, and gives any maximum of the density on a bond between two like atoms of a non-metal or metalloid to those atoms.", "The remaining notes are on the crystal's structure and ground state.", "In our tests on five chlorides and bromides, the gap in r²SCAN with a U was up to 1.5 eV too narrow. We have tested no fluoride, whose gap may be several eV too narrow.", "r²SCAN+U can choose the wrong magnetic order, or give one to a crystal that really has none."], "caution": "The crystal's structure or ground state is in some doubt; see the notes after the results.", "structure": {"cell": {"a": 5.64, "c": 10.157}, "sites": [["Sr", "2b", 0, 0, 0], ["Ca", "2c", "1/3", "2/3", 0.25], ["Co", "2d", "2/3", "1/3", 0.25], ["F", "12i", 0.0261, 0.3641, 0.6397]], "relaxed_in": "r²SCAN+U (U = 2.3 eV on Co)", "starting_structure": "a calculated one from the Alexandria database"}, "values": {"mean_charges_e": {"Sr": 1.74, "Ca": 1.67, "Co": 1.54, "F": -0.83}, "mean_basin_volumes_Å3": {"Sr": 17.8, "Ca": 11.8, "Co": 9.3, "F": 16.8}}, "ground_state": {"method": "r²SCAN+U", "program": "our DFT code", "energy_above_hull_meV_per_atom": 75, "magnetic_order": "ferromagnetic", "kind_of_order_is_decided_in_this_method": false}, "notes_on_the_results": {"notes": ["The remaining notes are on the crystal's structure and ground state.", "The magnetic order is undecided, since the lowest states are too close to rank with confidence."]}, "run_times": {"this_property": ["Our DFT code, r²SCAN+U single point with Bader charges (18 atoms, 196 k-points, spin-polarised): 24 s on 16 vCPUs (AMD EPYC)."]}}